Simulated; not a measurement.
{"formula": "Li3Mg4Cu", "space_group": "P4/mmm", "property": "relaxed structure and formation energy", "method": {"name": "r²SCAN", "program": "dft", "known_error": "On alloys and other crystals with few anions or none in our tests, it missed measured formation enthalpies by 0.05 eV per atom and volumes by 1.5% on average. Its competing phases and elements may have used any of our builds. Put on one zero, their energies agreed within 0.13 meV per atom in nine of ten, but about one magnetic run in fifty ended in another state."}, "notes": ["A learned potential took the relaxation's first steps, and DFT finished it. No distortion of lower symmetry was looked for, except any that an order of spins or orbitals brings, so the crystal may be unstable against one.", "The hull is built from a list of measured and predicted phases of these elements, in the same method. Most of those were relaxed by a learned potential and then loosely by DFT, which in a few left the potential's cell as it was.", "In our tests the cohesive energies of 22 transition metals missed by 0.4 eV per atom on average, and a compound carries its elements' errors in proportion.", "The states at the Fermi level are averaged over about 0.1 eV.", "A label such as Li1 counts that element's sites, in the structure's order.", "The formation energy is relative to bcc Li, hcp Mg and fcc Cu.", "Our list of phases has no other structure of this formula, so none was compared."], "values": {"formation_energy_eV_per_atom": -0.052, "energy_above_hull_meV_per_atom": 16, "cohesive_energy_eV_per_atom": 1.99, "band_gap_eV": 0.0, "states_at_fermi_level_per_eV_per_atom": 0.36, "unenhanced_sommerfeld_coefficient_mJ_per_K2_per_mol_of_atoms": 0.84, "density_g_per_cm3": 2.01, "volume_Å3_per_atom": 18.72, "magnetic_order": "none", "dimensions_of_bonding": 3, "is_polar": false, "nearest_neighbours_Å": {"Mg–Cu": 2.74, "Li–Mg": 2.96}, "neighbours": {"Li1": "8 Mg at 2.96 Å and 4 Li at 3.25 Å", "Li2": "8 Mg (4 at 2.96 and 4 at 2.97 Å), 4 Li at 3.25 Å and 1 Cu at 3.36 Å", "Mg1": "8 Li (4 at 2.96 and 4 at 2.97 Å) and 4 Mg at 3.25 Å", "Mg2": "4 Cu at 2.74 Å, 4 Li at 2.96 Å and 5 Mg (1 at 2.99 and 4 at 3.25 Å)", "Cu": "8 Mg at 2.74 Å, 4 Cu at 3.25 Å and 2 Li at 3.36 Å"}, "lowest_mixture_of_other_formulas": [{"formula": "Li4Mg5", "space_group": "C2/m", "share_of_atoms": 0.562, "formation_energy_eV_per_atom": -0.055, "structure_is_from": "Alexandria"}, {"formula": "LiMg", "space_group": "Pm-3m", "share_of_atoms": 0.25, "formation_energy_eV_per_atom": -0.053, "structure_is_from": "the Materials Project"}, {"formula": "MgCu2", "space_group": "Fd-3m", "share_of_atoms": 0.188, "formation_energy_eV_per_atom": -0.126, "structure_is_from": "the Materials Project"}], "energy_above_that_mixture_meV_per_atom": 16}, "structure": {"cell": {"a": 3.249, "c": 14.181}, "sites": [["Li", "1a", 0, 0, 0], ["Li", "2g", 0, 0, 0.2633], ["Mg", "2h", 0.5, 0.5, 0.1312], ["Mg", "2h", 0.5, 0.5, 0.3945], ["Cu", "1b", 0, 0, 0.5]], "relaxed_in": "r²SCAN", "before_relaxation": {"source": "a calculated one from the Alexandria database", "space_group": "P4/mmm", "cell": {"a": 3.305, "c": 13.731}, "sites": [["Li", "1a", 0, 0, 0], ["Li", "2g", 0, 0, 0.263], ["Mg", "2h", 0.5, 0.5, 0.1312], ["Mg", "2h", 0.5, 0.5, 0.3919], ["Cu", "1b", 0, 0, 0.5]]}}, "notes_on_the_results": {"notes": ["The relaxed crystal is itself among the listed phases, one from Alexandria.", "No moments survive from a start with parallel spins."]}, "run_times": {"relaxation_and_ground_state": ["The learned potential PET-MAD, first guess at the structure, which DFT may not use (8 atoms): 15 s on 4 vCPUs (AMD EPYC).", "r²SCAN single point, 4 runs (8 atoms): from 8 s (256 k-points, light settings) to 13 s (256 k-points, spin-polarised, light settings) on 4 vCPUs (Intel Xeon), summing to 44 s.", "r²SCAN relaxation (8 atoms, 256 k-points, 9 steps): 31 s on 4 vCPUs (Intel Xeon).", "r²SCAN single point with band energies (8 atoms, 288 k-points, bands at 162 k-points): 18 s on 4 vCPUs (Intel Xeon).", "Together these used 7.2 vCPU-minutes."]}}